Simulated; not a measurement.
{"formula": "ScRh6Ge4", "space_group": "P-6m2", "property": "optical response and colour of a metal", "method": {"name": "r²SCAN", "program": "dft", "known_error": "In our tests on 21 metals, its reflectance near 633 nm missed the measured one by 4 percentage points in the median, but by 19 to 28 in copper, TiN and AuAl₂, and in an earlier test by 38 in VN."}, "notes": ["The spectrum is that of independent particles, without local fields or spin–orbit coupling. The free electrons' damping isn't calculated, but taken as 0.1 eV. The transitions between bands are smeared by 0.1 eV, and their lifetimes, which would smooth peaks and dips, are left out.", "A reflectance is a flat surface's at normal incidence, and the colour is that of its mirror reflection in daylight. They and ε are means over polarisations. The film is free-standing and has that mean ε, and the sunlight is AM1.5G. The sphere is far smaller than the wavelength, and a value for a range is a mean over photon energy.", "The lowest plasmon is taken as the first energy at which ε₁ rises through zero with an ε₂ under 2, or under 5 if that zero is sharp. The strongest peak of energy loss can lie far higher. Over 8 eV ε₁ often grazes zero, so the plasmon can be many eV wide, and another zero could have counted. Its energy hasn't been tested against measurement."], "values": {"unscreened_plasma_energy_of_free_electrons_eV": 2.98, "least_unscreened_plasma_energy_over_polarisations_eV": 2.68, "polarisation_of_plasmon_and_onset": "along c", "lowest_plasmon_eV": 19.49, "interband_onset_eV": null, "reflectance_percent": {"450 nm": 48, "550 nm": 52, "633 nm": 54, "650 nm": 55}, "permittivity_at_633_nm": {"ε1": 1.0, "ε2": 22}, "interband_ε2": {"0.5 eV": 49, "0.75 eV": 44, "1 eV": 36, "1.25 eV": 37, "1.5 eV": 27, "2 eV": 21, "3 eV": 14, "5 eV": 9.6}, "colour_CIELAB": {"L*": 77, "a*": -1, "b*": 3, "C*": 3}, "sunlight_absorbed_by_an_opaque_piece_percent": 44, "daylight_through_a_10_nm_film_percent": 23, "width_of_hyperbolic_range_eV": 0.0, "absorption_of_a_small_sphere_in_water_um2_per_um3": {"400 to 700 nm": 15, "700 to 1350 nm": 4.5}, "mean_interband_ε2_from_800_to_2500_nm": 39}, "structure": {"cell": {"a": 7.16, "c": 3.732}, "sites": [["Sc", "1a", 0, 0, 0], ["Rh", "3j", 0.5337, 0.4663, 0], ["Rh", "3k", 0.1962, 0.8038, 0.5], ["Ge", "1c", "1/3", "2/3", 0], ["Ge", "3k", 0.8058, 0.1942, 0.5]], "relaxed_in": "r²SCAN", "starting_structure": "a calculated one, made by putting other elements into a structure from the Materials Project or the Crystallography Open Database and relaxing it with the learned potential PET-OMat"}, "ground_state": {"method": "r²SCAN", "program": "dft", "energy_above_hull_meV_per_atom": 0, "magnetic_order": "none"}, "notes_on_the_results": {"notes": ["The free electrons' plasma energy is 2.98 eV (2.7 across c and 3.5 along c). The plasmon is given for light polarised along c, where the crystal conducts best. That polarisation's ε₁ first rises through zero at 0.58 eV, but with an ε₂ of 18 that is too damped to count as a plasmon. The lowest zero that is sharp, or has little loss, is the plasmon at 19.49 eV.", "Up to 8 eV, the mean ε₂ of the transitions between bands has a local peak of 49 at 0.6 eV. For light polarised along c, the ε₂ of the transitions between bands is already over 1 at 0.3 eV, the lowest energy that is looked at, so no onset is given. A clear window, in which it stays under 1 just above the plasmon, is looked for only where the plasmon lies under 5 eV.", "At 633 nm, depending on the polarisation, it reflects 53% across c and 57% along c, a contrast of 5 points by the unrounded values.", "The absorption of a small sphere of it in water has no strong, clear peak between 0.5 and 5 eV, but rises to 47 μm² per μm³ by 5 eV. The sphere's plasmon needs ε₁ near −3.5 and a small ε₂.", "From 1.24 eV to 1.93 eV, ε₁ is negative for one polarisation and positive for another, and that is the widest of several such stretches. But to count as hyperbolic it has to be larger in size than ε₂ in both, and no such range is 0.05 eV wide. Within that stretch it comes nearest at 1.36 eV, where ε is −3.8 + 33i across c and 8.6 + 26i along c."]}, "run_times": {"this_property": ["r²SCAN single point with independent-particle optics (11 atoms, 432 k-points, 172 bands, k·p interpolation between the k-points): 2.2 min on 4 vCPUs (AMD EPYC)."]}}